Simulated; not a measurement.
{"formula": "RbSb", "space_group": "P2_12_12_1", "property": "orbital make-up of the electronic states", "method": {"name": "r²SCAN+rVV10, with Löwdin's projections of the states", "program": "our DFT code", "known_error": "In our tests on 61 crystals, our DFT code and VASP agreed within 0.05 eV on a centre and 1 point on a share nine times in ten, but another choice of orbitals often changes a share by 10 to 60% of itself, and typically moves a centre by 0.1 eV, or by 0.3 for an early metal's d and 0.7 for a metal's p."}, "notes": ["Our DFT code projects the states on free atoms' orbitals, made orthogonal by Löwdin's method, and our own script averages over energy, so counts and shares are approximate.", "A shell's centre is the mean energy of the middle 80% of its filled states, over all its element's atoms, and its marks are the means around their 10% and 90% points. Its count includes its share of the bonds, so a formally empty shell has one too.", "Energies are from the valence-band top, and states are counted down to −17 eV. A shell may have gaps between its marks, so its centre is a mean and needn't be a level. Weight in a distant band can pull a mark far out, and the centre too.", "The shares of the highest filled and the lowest empty state are means over any states that are degenerate with them. Those within 0.3 eV can differ, since a flatter band nearby can outweigh that state.", "The rest of the states lies in shells that aren't named, such as most elements' outer s, or in no orbital, as between the atoms. Most metals' empty p shells aren't projected on, so their neighbours' counts and shares take in part of that weight.", "These states are calculated without spin–orbit coupling, which would split Rb 4p and Sb 5p.", "The remaining notes are on the crystal's structure and ground state.", "Without spin–orbit coupling, a narrow gap in r²SCAN+rVV10 of a compound of Sb, Te, Hg or Tl can be too wide as well as too narrow."], "values": {"filled_shells": {"Rb 4p": {"electrons_per_atom": 6.0, "centre_eV": -12.15, "lower_mark_eV": -12.3, "upper_mark_eV": -12.0}, "Sb 5s": {"electrons_per_atom": 1.7, "centre_eV": -8.67, "lower_mark_eV": -10.5, "upper_mark_eV": -5.6}, "Sb 5p": {"electrons_per_atom": 3.9, "centre_eV": -1.82, "lower_mark_eV": -5.0, "upper_mark_eV": -0.4}}, "shares_within_0.3_eV_of_the_valence_band_top_percent": {"Sb 5p": 89, "Sb 5s": 1, "the rest": 10}, "shares_within_0.3_eV_of_the_conduction_band_bottom_percent": {"Sb 5p": 56, "Sb 5s": 13, "the rest": 31}, "shares_of_the_highest_filled_state_percent": {"Sb 5p": 92, "the rest": 8}, "shares_of_the_lowest_empty_state_percent": {"Sb 5p": 53, "Sb 5s": 14, "the rest": 32}}, "structure": {"cell": {"a": 7.188, "b": 7.288, "c": 12.781}, "sites": [["Rb", "4a", 0.0909, 0.101, 0.4177], ["Rb", "4a", 0.1756, 0.3388, 0.7844], ["Sb", "4a", 0.0891, 0.554, 0.533], ["Sb", "4a", 0.177, 0.1694, 0.1214]], "relaxed_in": "r²SCAN+rVV10", "starting_structure": "a measured one from the Crystallography Open Database"}, "ground_state": {"method": "r²SCAN+rVV10", "program": "our DFT code", "energy_above_hull_meV_per_atom": 0, "magnetic_order": "none"}, "notes_on_the_results": {"notes": ["The highest energy at which Rb 4p holds most of the states is −11.96 eV, and the next band begins 1.30 eV above that."]}, "run_times": {"this_property": ["Our DFT code, r²SCAN+rVV10 single point with density of states (16 atoms, 48 k-points, 320-point k-mesh for the density of states): 1.7 min on 16 vCPUs (AMD EPYC)."]}}